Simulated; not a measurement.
{"formula": "ScRhIrIn", "space_group": "F-43m", "property": "optical response and colour of a metal", "method": {"name": "r²SCAN", "program": "dft", "known_error": "In our tests on 21 metals, its reflectance near 633 nm missed the measured one by 4 percentage points in the median, but by 19 to 28 in copper, TiN and AuAl₂, and in an earlier test by 38 in VN."}, "notes": ["The spectrum is that of independent particles, without local fields or spin–orbit coupling. The free electrons' damping isn't calculated, but taken as 0.1 eV. The transitions between bands are smeared by 0.1 eV, and their lifetimes, which would smooth peaks and dips, are left out.", "A reflectance is a flat surface's at normal incidence, and the colour is that of its mirror reflection in daylight. They and ε are means over polarisations. The film is free-standing and has that mean ε, and the sunlight is AM1.5G. The sphere is far smaller than the wavelength, and a value for a range is a mean over photon energy. The dip is the lowest clear local minimum from 390 to 750 nm, and its place is only rough.", "The lowest plasmon is taken as the first energy at which ε₁ rises through zero with an ε₂ under 2, or under 5 if that zero is sharp. The strongest peak of energy loss can lie far higher. Over 8 eV ε₁ often grazes zero, so the plasmon can be many eV wide, and another zero could have counted. Its energy hasn't been tested against measurement."], "structure": {"cell": {"a": 6.407}, "sites": [["Sc", "4a", 0, 0, 0], ["Rh", "4c", 0.25, 0.25, 0.25], ["Ir", "4d", 0.75, 0.75, 0.75], ["In", "4b", 0.5, 0.5, 0.5]], "relaxed_in": "r²SCAN", "starting_structure": "a calculated one from the Open Quantum Materials Database"}, "values": {"unscreened_plasma_energy_of_free_electrons_eV": 3.06, "lowest_plasmon_eV": 13.51, "interband_onset_eV": null, "reflectance_percent": {"450 nm": 39, "550 nm": 49, "633 nm": 51, "650 nm": 54}, "permittivity_at_633_nm": {"ε1": -2.5, "ε2": 13}, "dip_in_reflectance": {"wavelength_nm": 460, "reflectance_percent": 37}, "interband_ε2": {"0.5 eV": 55, "0.75 eV": 54, "1 eV": 48, "1.25 eV": 39, "1.5 eV": 28, "2 eV": 12, "3 eV": 13, "5 eV": 14}, "plasmonic_quality_−ε1/ε2_at_633_nm": 0.19, "colour_CIELAB": {"L*": 74, "a*": -2, "b*": 7, "C*": 7}, "sunlight_absorbed_by_an_opaque_piece_percent": 44, "daylight_through_a_10_nm_film_percent": 31, "absorption_of_a_small_sphere_in_water_um2_per_um3": {"400 to 700 nm": 17, "700 to 1350 nm": 4.7}, "mean_interband_ε2_from_800_to_2500_nm": 45}, "ground_state": {"method": "r²SCAN", "program": "dft", "energy_above_hull_meV_per_atom": 0, "magnetic_order": "none"}, "notes_on_the_results": {"notes": ["The mean ε₁ first rises through zero at 0.36 eV, but with an ε₂ of 73 that is too damped to count as a plasmon. The lowest zero that is sharp, or has little loss, is the plasmon at 13.51 eV.", "Up to 8 eV, the mean ε₂ of the transitions between bands has local peaks of 55 at 0.5 eV and 16 at 4.8 eV. It is already over 1 at 0.3 eV, the lowest energy that is looked at, so no onset is given. A clear window, in which it stays under 1 just above the plasmon, is looked for only where the plasmon lies under 5 eV.", "Between 0.5 and 5 eV, a small sphere of it in water absorbs with its most prominent peak at 2.60 eV, where its cross-section for each volume is 21 μm² per μm³ and ε is 1.7 + 11i. By 5 eV that cross-section has risen further, to 39. The sphere's plasmon needs ε₁ near −3.5 and a small ε₂."]}, "run_times": {"this_property": ["r²SCAN single point with independent-particle optics (4 atoms, 1,024 k-points, 36 empty bands): 4.2 min on 4 vCPUs (AMD EPYC)."]}}